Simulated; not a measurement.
{"formula": "Hf4N3", "space_group": "R3m", "property": "relaxed structure and formation energy", "method": {"name": "r²SCAN", "program": "dft", "known_error": "On compounds other than oxides and halides in our tests, it missed measured formation enthalpies by 0.06 eV per atom and volumes by 1.6% on average. Its competing phases and elements may have used any of our builds. Put on one zero, their energies agreed within 0.13 meV per atom in nine of ten, but about one magnetic run in fifty ended in another state."}, "notes": ["A learned potential took the relaxation's first steps, and DFT finished it. No distortion of lower symmetry was looked for, except any that an order of spins or orbitals brings, so the crystal may be unstable against one.", "The values with spin–orbit coupling rest on a further run, with no atom moved and the spins started along c. All the others leave it out.", "The hull is built from a list of measured and predicted phases of these elements, in the same method. Most of those were relaxed by a learned potential and then loosely by DFT, which in a few left the potential's cell as it was.", "In our tests the cohesive energies of 22 transition metals missed by 0.4 eV per atom on average, and a compound carries its elements' errors in proportion.", "The states at the Fermi level are averaged over about 0.1 eV.", "A label such as Hf1 counts that element's sites, in the structure's order.", "The formation energy is relative to hcp Hf and N₂ molecules.", "The relaxed crystal is itself among the listed phases, one from the Materials Project."], "caution": "Some of these results are doubtful; see the notes after them.", "structure": {"cell": {"a": 3.183, "c": 31.679}, "sites": [["Hf", "3a", 0, 0, 0], ["Hf", "3a", 0, 0, 0.165], ["Hf", "3a", 0, 0, 0.4155], ["Hf", "3a", 0, 0, 0.5843], ["N", "3a", 0, 0, 0.2896], ["N", "3a", 0, 0, 0.7887], ["N", "3a", 0, 0, 0.8764]], "relaxed_in": "r²SCAN", "before_relaxation": {"source": "a calculated one from the Materials Project", "space_group": "R3m", "cell": {"a": 3.175, "c": 31.608}, "sites": [["Hf", "3a", 0, 0, 0], ["Hf", "3a", 0, 0, 0.1651], ["Hf", "3a", 0, 0, 0.4157], ["Hf", "3a", 0, 0, 0.5843], ["N", "3a", 0, 0, 0.2896], ["N", "3a", 0, 0, 0.7888], ["N", "3a", 0, 0, 0.8765]]}}, "values": {"formation_energy_eV_per_atom": -1.644, "energy_above_hull_meV_per_atom": 53, "cohesive_energy_eV_per_atom": 7.33, "band_gap_eV": 0.0, "states_at_fermi_level_per_eV_per_atom": 0.38, "unenhanced_sommerfeld_coefficient_mJ_per_K2_per_mol_of_atoms": 0.89, "density_g_per_cm3": 13.55, "volume_Å3_per_atom": 13.24, "magnetic_order": "ferromagnetic", "kind_of_order_is_decided_in_this_method": true, "net_moment_μB_per_formula_unit": 0.68, "formation_energy_with_spin_orbit_eV_per_atom": -1.642, "band_gap_with_spin_orbit_eV": 0.0, "states_at_fermi_level_with_spin_orbit_per_eV_per_atom": 0.38, "dimensions_of_bonding": 3, "is_polar": true, "nearest_neighbours_Å": {"Hf–N": 2.21}, "neighbours": {"Hf1": "3 N at 2.30 Å and 12 Hf (6 at 3.18 and 6 at 3.19 Å)", "Hf2": "6 N (3 at 2.29 and 3 at 2.32 Å) and 12 Hf (6 at 3.18, 3 at 3.20 and 3 at 3.28 Å) [HfN₆ trigonal prism]", "Hf3": "3 N at 2.23 Å and 12 Hf (6 at 3.18, 3 at 3.19 and 3 at 3.20 Å)", "Hf4": "6 N (3 at 2.21 and 3 at 2.25 Å) and 12 Hf (6 at 3.18, 3 at 3.19 and 3 at 3.28 Å) [HfN₆ octahedron]", "N1 and N2": "6 Hf at 2.21 to 2.30 Å", "N3": "6 Hf (3 at 2.25 and 3 at 2.32 Å)"}, "lowest_mixture_of_other_formulas": [{"formula": "Hf3N2", "space_group": "R-3m", "share_of_atoms": 0.714, "formation_energy_eV_per_atom": -1.608, "structure_is_from": "the Materials Project"}, {"formula": "HfN", "space_group": "P6_3/mmc", "share_of_atoms": 0.286, "formation_energy_eV_per_atom": -1.918, "structure_is_from": "OQMD"}], "energy_above_that_mixture_meV_per_atom": 53}, "notes_on_the_results": {"notes": ["Through their 3 N, Hf1 and Hf3 each share edges with 3 Hf, and corners with 9 Hf (Hf–N–Hf 88 to 178°). Through their 6 N, Hf2 and Hf4 each share edges with 12 Hf, and corners with 6 Hf (Hf–N–Hf 177 to 178°).", "The HfN in the mixture lies 39 meV per atom below a measured form, which is in space group Fm-3m (COD 1539063).", "Another structure of this formula, one from the Materials Project in space group I4/mmm, lies 23 meV per atom above the crystal.", "DFT often gives a metal weak moments that the real one lacks, so this one's may not be real."]}, "run_times": {"relaxation_and_ground_state": ["The learned potential PET-MAD, first guess at the structure, which DFT may not use (7 atoms): 10 s on 4 vCPUs (AMD EPYC).", "r²SCAN single point, 12 runs: from 12 s (7 atoms, 98 k-points, spin-polarised) to 3.7 min (14 atoms, 216 k-points, spin-polarised, light settings) on 4 vCPUs, summing to 11 min.", "r²SCAN relaxation, 2 runs (7 atoms): 25 s (1,024 k-points, 4 steps) and 46 s (432 k-points, spin-polarised, 6 steps) on 4 vCPUs (Intel Xeon 6975P-C).", "r²SCAN single point with band energies (7 atoms, 1,024 k-points, bands at 276 k-points, spin-polarised): 72 s on 4 vCPUs (Intel Xeon 6975P-C).", "r²SCAN single point with density of states (7 atoms, 256 k-points, 2,048-point k-mesh for the density of states, spin-polarised): 34 s on 4 vCPUs (Intel Xeon 6975P-C).", "r²SCAN+SOC single point with density of states (7 atoms, 256 k-points, 2,048-point k-mesh for the density of states): 18 s on one H100 GPU.", "Together these used 55 vCPU-minutes and 18 s of an H100."]}}